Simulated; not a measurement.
{"formula": "MgFeAlO4", "space_group": "P4_122", "property": "orbital make-up of the electronic states", "method": {"name": "r²SCAN+U (U = 2.5 eV on Fe), with Löwdin's projections of the states", "program": "our DFT code", "known_error": "In our tests on eleven compounds of Cr to Ni, VASP's U, which acts on other orbitals than our DFT code's, gave the d states 1 to 9 points more of the valence edge, in one made the lowest empty state another band's, and moved the d states' centre up by up to 0.4 eV and the anion's p down by up to 0.6 in the five where those were compared, while another choice of orbitals often changes a share by 10 to 60% of itself."}, "notes": ["Our DFT code projects the states on free atoms' orbitals, made orthogonal by Löwdin's method, and our own script averages over energy, so counts and shares are approximate.", "A shell's centre is the mean energy of the middle 80% of its filled states, over all its element's atoms, and its marks are the means around their 10% and 90% points. Its count includes its share of the bonds, so a formally empty shell has one too.", "What a shell has below the lowest energy that is counted, as in the 2s bands of N, O and F, is left out, so its count can be short.", "Energies are from the valence-band top, and states are counted down to −12 eV. A shell may have gaps between its marks, so its centre is a mean and needn't be a level. Weight in a distant band can pull a mark far out, and the centre too.", "The U lowers the filled states of the shell that it acts on and raises the empty ones, so these figures depend on its size.", "The shares of the highest filled and the lowest empty state are means over any states that are degenerate with them. Those within 0.3 eV can differ, since a flatter band nearby can outweigh that state.", "The rest of the states lies in shells that aren't named, such as most elements' outer s, or in no orbital, as between the atoms. Most metals' empty p shells aren't projected on, so their neighbours' counts and shares take in part of that weight.", "The remaining notes are on the crystal's structure and ground state.", "In our tests on oxides, the gap in r²SCAN with a U missed measured ones by 0.5 eV on average, and was about as often too wide as too narrow.", "r²SCAN+U can choose the wrong magnetic order, or give one to a crystal that really has none."], "caution": "The crystal's structure or ground state is in some doubt; see the notes after the results.", "values": {"filled_shells": {"Fe 3d": {"electrons_per_atom": 5.6, "centre_eV": -5.7, "lower_mark_eV": -7.1, "upper_mark_eV": -1.9}, "Al 3p": {"electrons_per_atom": 0.7, "centre_eV": -3.85, "lower_mark_eV": -5.9, "upper_mark_eV": -1.9}, "O 2p": {"electrons_per_atom": 5.3, "centre_eV": -2.75, "lower_mark_eV": -5.3, "upper_mark_eV": -0.9}}, "shares_within_0.3_eV_of_the_valence_band_top_percent": {"O 2p": 80, "Fe 3d": 16, "Al 3p": 1, "the rest": 3}, "shares_within_0.3_eV_of_the_conduction_band_bottom_percent": {"Fe 3d": 90, "O 2p": 7, "the rest": 2}, "shares_of_the_highest_filled_state_percent": {"O 2p": 81, "Fe 3d": 17, "Al 3p": 1, "the rest": 2}, "shares_of_the_lowest_empty_state_percent": {"Fe 3d": 90, "O 2p": 7, "the rest": 3}}, "structure": {"cell": {"a": 5.821, "c": 8.227}, "sites": [["Mg", "4a", 0, 0.2443, 0], ["Fe", "4b", 0.5, 0.2411, 0], ["Al", "4c", 0.2516, 0.2516, 0.375], ["O", "8d", 0.0018, 0.2546, 0.7489], ["O", "8d", 0.2541, 0.4955, 0.9965]], "relaxed_in": "r²SCAN+U (U = 2.5 eV on Fe)", "starting_structure": "a calculated one from the Open Quantum Materials Database"}, "ground_state": {"method": "r²SCAN+U", "program": "our DFT code", "energy_above_hull_meV_per_atom": 48, "magnetic_order": "antiferromagnetic"}, "notes_on_the_results": {"notes": ["The remaining notes are on the crystal's structure and ground state.", "Another structure of this formula, one from the Materials Project in space group Imma, lies 17 meV per atom below the crystal."]}, "run_times": {"this_property": ["Our DFT code, r²SCAN+U single point with density of states (56 atoms, 3×3×3 k-mesh, 7×7×7 k-mesh for the density of states, spin-polarised): 2.7 min on 16 vCPUs (Intel Xeon)."]}}